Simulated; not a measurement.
{"formula": "C6H8MnO4S2", "space_group": "P2_12_12", "property": "Bader charges", "method": {"name": "r²SCAN+rVV10, with Bader's analysis of the density", "program": "our DFT code", "known_error": "In our tests on over 100 crystals, our DFT code's and VASP's mean charges of an element differed by 0.01 e in the median, and by about 0.3 e at most, in perchlorates, where our DFT code's match a calculation with all the electrons."}, "notes": ["Sites are numbered by element in the order of the structure's list, and are given only where an element's atoms differ by 0.05 e or more.", "A Bader charge is not an oxidation state: in a salt it's usually smaller, and in an alloy it also counts how the atoms share the space.", "Our own script averages the atoms' charges, and gives any maximum of the density on a bond between two like atoms of a non-metal or metalloid to those atoms.", "The remaining notes are on the crystal's structure and ground state.", "Without a U, the gap in r²SCAN+rVV10 of a compound with moments on an open d shell can be several times too narrow.", "r²SCAN+rVV10 can choose the wrong magnetic order, or give one to a crystal that really has none."], "structure": {"cell": {"a": 5.537, "b": 9.276, "c": 8.091}, "sites": [["Mn", "2a", 0, 0, 0.0146], ["H", "4c", 0.0141, 0.2916, 0.4046], ["H", "4c", 0.162, 0.6214, 0.2539], ["H", "4c", 0.1774, 0.9315, 0.5487], ["H", "4c", 0.2422, 0.0815, 0.4236], ["C", "4c", 0.0528, 0.7171, 0.2777], ["C", "4c", 0.1338, 0.9832, 0.431], ["C", "4c", 0.16, 0.2887, 0.1579], ["O", "4c", 0.2061, 0.1866, 0.0619], ["O", "4c", 0.2205, 0.9046, 0.834], ["S", "4c", 0.2464, 0.8731, 0.2623]], "relaxed_in": "r²SCAN+rVV10", "starting_structure": "a measured one from the Crystallography Open Database"}, "values": {"mean_charges_e": {"Mn": 1.52, "H": 0.08, "C": 0.5, "O": -1.29, "S": -0.02}, "charges_of_unlike_sites_e": {"H1": 0.06, "H2": 0.14, "H3": 0.08, "H4": 0.05, "C1": -0.15, "C2": -0.1, "C3": 1.76}, "mean_basin_volumes_Å3": {"Mn": 10.6, "H": 5.6, "C": 7.5, "O": 15.4, "S": 22.9}}, "ground_state": {"method": "r²SCAN+rVV10", "program": "our DFT code", "energy_above_hull_meV_per_atom": 157, "magnetic_order": "antiferromagnetic"}, "notes_on_the_results": {"notes": ["The remaining notes are on the crystal's structure and ground state.", "Its volume ends 5% smaller than in the measured structure from which it began. The calculation leaves out thermal and zero-point expansion."]}, "run_times": {"this_property": ["Our DFT code, r²SCAN+rVV10 single point with Bader charges (42 atoms, 90 k-points, spin-polarised): 72 s on 16 vCPUs (AMD EPYC)."]}}